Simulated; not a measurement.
{"formula": "NbS2", "space_group": "R3m", "property": "refractive index and optical absorption", "method": {"name": "r²SCAN+rVV10 by independent particles, moved to HSE06's gap, without excitons, local fields, phonons or spin–orbit coupling", "program": "dft", "known_error": "We have no test on magnets, and in our tests on 54 other crystals with direct gaps over 1.2 eV, it missed the refractive index measured below the gap by 3% on average."}, "notes": ["The onsets share the error of HSE06's gap. In our one test on a magnet of a 4d or 5d metal HSE06's gap was about 2 eV wider than the measured one, and in 44 magnetic insulators of 3d metals it missed by 0.7 eV on average.", "The remaining notes are on the crystal's structure and ground state.", "r²SCAN+rVV10 can choose the wrong magnetic order, or give one to a crystal that really has none."], "caution": "Some of these results are doubtful; see the notes after them.", "values": {"refractive_index_at_long_wavelengths": 4.5, "electronic_permittivity": 20.3, "refractive_index_at_589_nm": 2.85, "refractive_index_at_589_nm_by_polarisation": {"across c": 3.05, "along c": 2.42}, "birefringence_at_long_wavelengths": 1.944, "birefringence_at_589_nm": 0.762, "abbe_number": null, "onset_of_direct_absorption_at_1_per_μm_eV": 0.69, "onset_above_band_gap_eV": 0.11, "onset_of_direct_absorption_at_10_per_μm_eV": 0.71, "direct_absorption_at_589_nm_per_μm": 13, "efficiency_of_an_ideal_solar_cell_0.5_μm_thick_by_direct_absorption_percent": 17.9}, "structure": {"cell": {"a": 3.34, "c": 18.384}, "sites": [["Nb", "3a", 0, 0, 0], ["S", "3a", 0, 0, 0.2487], ["S", "3a", 0, 0, 0.4183]], "relaxed_in": "r²SCAN+rVV10", "starting_structure": "a calculated one from the Materials Project"}, "ground_state": {"method": "r²SCAN+rVV10", "program": "dft", "energy_above_hull_meV_per_atom": 0, "magnetic_order": "antiferromagnetic"}, "notes_on_the_results": {"notes": ["Every transition is moved up by 0.37 eV, which makes the least direct gap 0.69 eV, as in HSE06. The band gap in HSE06 is 0.59 eV, and without phonons nothing is absorbed between the two.", "The transition across r²SCAN+rVV10's least direct gap is weak: its Kane energy 2|p|²/m is 0.39 eV, as a mean over polarisations (0.57 across c and 0.02 along c). The first transition at that point whose mean Kane energy is 1 eV or more lies 2.43 eV higher. But absorption is strong just above that gap, so the transition across the least direct gap doesn't describe the edge.", "The polarisations' onsets lie close together: their spread, from where one reaches 1 per μm to where all do, is 0.06 eV.", "Up to 8 eV, the mean ε₂, smoothed, has peaks of 29 at 0.9 eV, 3.3 at 2.1 eV, 12 at 3.5 eV and 12 at 6.0 eV.", "Light of 589 nm lies above the direct gap, so the index there is the real part of a complex one, which we haven't tested and which can change fast with the wavelength. The mean index rises by 0.3647 from 656 to 486 nm, for an Abbe number of 5.1, which doesn't count, since the crystal absorbs at or near those wavelengths.", "Sunlight (AM1.5G) offers 62.9 mA/cm² above the band gap of 0.59 eV, of which a film 500 nm thick on a mirror, with no reflection at its front, absorbs 60.8. With only the radiative loss of a perfect absorber with that gap, a film's efficiency would be 17.9%. That is as uncertain as the absorption near the edge.", "The shift exceeds the gap that it corrects, so the strength of the absorption near the edge is uncertain. Where that absorption is strong, the index is uncertain too, even at long wavelengths. In a magnet one shift for all transitions is crude, and those within an ion's own shell, which colour many such crystals, are missing. Its magnetic order, with its orbitals, has less symmetry than the given structure, and so adds to any difference between polarisations. Domains, or warmth, would average that part out. Local fields would lower the index and the absorption most for light polarised perpendicular to its layers. In our tests on four layered semiconductors, that index less the one within the layers was 0.2 to 0.6 too high, so a large birefringence may be half the real one, and a small one many times too small or of the wrong sign.", "The order of its spins splits polarisations that the given structure makes alike, so the spread of the onsets is unsure, and the birefringence may owe something to that order.", "HSE06 can hold up moments and open a false gap in a compound of a 4d or 5d metal that is really a metal, as many ruthenates and molybdates are.", "The remaining notes are on the crystal's structure and ground state.", "In its magnetic order, a distortion shifts atoms by up to 0.01 Å, which is averaged out in the structure that is given.", "Calculated moments can open a gap as narrow as this crystal's in one that is really a metal, as r²SCAN's do in TaSe₂, though a real gap may also be wider."]}, "run_times": {"this_property": ["HSE06 single point with band energies, 2 runs (12 atoms, 36 k-points, spin-polarised): 1.9 min (bands at 5 k-points) and 1.9 min (bands at 4 k-points) on 16 vCPUs (AMD EPYC).", "PBEsol+U single point (12 atoms, 15 k-points, spin-polarised): 6 s on 4 vCPUs (AMD EPYC).", "HSE06 single point (12 atoms, 36 k-points, spin-polarised): 77 s on 16 vCPUs (AMD EPYC).", "r²SCAN+rVV10 single point with independent-particle optics, 2 runs (12 atoms, 1,200 k-points, spin-polarised): 93 s (1 k-point for the optics, 35 empty bands) and 35 min (67 empty bands) on 16 vCPUs (AMD EPYC).", "Together these used 11 vCPU-hours."]}}